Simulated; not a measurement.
{"material": "amorphous Zr₈₉Ti₁₁ oxide", "nominal_atomic_percent": {"O": 66.67, "Ti": 3.67, "Zr": 29.67}, "how_its_cells_were_made": "The learned potential PET-MAD-S 1.6 cooled 6 melts of about 100 atoms (starting temperature 3400 to 4200 K) at 75 to 92 K/ps, with its pressure corrected to DFT's, to 45% of their starting temperature, and then to 300 K in a few ps. VASP, in r²SCAN+rVV10 without spin, then relaxed each glass's atoms and volume at 0 K. Springs kept the hot anions from pairing. So fast a quench leaves more disorder than a real glass has, and the composition may really crystallise or unmix.", "cell": "Number 2 of 6. One cell's values scatter about the glass's.", "atoms_in_the_cell": {"O": 66, "Ti": 3, "Zr": 30}, "structure": {"method": "A learned potential's quench, last relaxed in r²SCAN+rVV10 by our DFT code.", "cubic_cell_side_angstrom": 10.81, "positions_angstrom": {"O": [[7.0, 9.25, 8.54], [9.61, 10.1, 9.17], [3.47, 10.77, 3.94], [2.45, 10.42, 1.53], [9.06, 8.0, 1.1], [8.98, 3.38, 6.7], [4.93, 0.12, 0.12], [3.51, 4.76, 10.61], [0.64, 0.34, 7.43], [3.43, 5.43, 7.75], [0.75, 0.63, 10.08], [10.35, 3.46, 3.18], [9.99, 3.06, 9.8], [6.0, 5.7, 0.62], [6.78, 7.34, 5.7], [5.77, 3.01, 0.77], [6.25, 4.85, 6.31], [0.59, 5.62, 9.32], [10.52, 8.09, 4.91], [1.04, 3.65, 7.67], [2.64, 9.78, 8.91], [8.5, 9.15, 6.55], [3.38, 0.4, 6.69], [2.96, 4.39, 3.13], [8.84, 0.76, 6.13], [8.31, 10.77, 0.6], [9.67, 6.15, 7.05], [5.51, 9.42, 2.59], [3.51, 2.15, 0.96], [6.3, 8.53, 10.77], [2.58, 7.41, 5.95], [8.99, 7.41, 9.35], [6.38, 7.15, 3.12], [1.05, 3.53, 0.83], [8.06, 4.7, 8.81], [1.19, 5.45, 4.79], [0.79, 8.46, 10.43], [6.18, 1.87, 6.38], [8.2, 2.96, 1.03], [10.47, 0.31, 4.18], [8.2, 1.26, 3.36], [0.66, 8.6, 7.45], [3.02, 2.46, 8.84], [3.65, 6.53, 1.99], [5.81, 4.43, 2.97], [0.59, 6.81, 1.74], [5.35, 1.58, 3.27], [1.5, 9.95, 5.3], [0.47, 2.44, 5.53], [10.27, 1.51, 1.28], [8.71, 6.17, 3.79], [5.96, 10.27, 5.52], [6.26, 6.69, 8.26], [0.26, 9.51, 2.34], [3.05, 2.6, 5.4], [7.92, 1.48, 8.62], [9.28, 5.15, 0.64], [7.78, 3.61, 4.29], [5.35, 0.43, 8.55], [1.63, 1.54, 3.0], [4.62, 6.17, 4.82], [3.8, 8.39, 0.2], [4.44, 8.49, 7.53], [8.48, 9.18, 3.46], [2.37, 8.36, 3.32], [5.92, 3.38, 9.13]], "Ti": [[1.58, 10.4, 3.56], [10.09, 3.54, 1.32], [0.77, 9.83, 9.13]], "Zr": [[8.18, 9.01, 10.35], [7.19, 4.34, 10.61], [4.24, 4.33, 1.55], [7.94, 7.39, 7.53], [4.39, 0.2, 2.08], [4.73, 1.91, 9.89], [6.92, 2.71, 2.66], [4.58, 1.15, 5.25], [9.82, 7.52, 3.01], [7.02, 3.4, 7.41], [6.7, 8.84, 4.26], [1.57, 1.55, 0.92], [4.92, 9.41, 9.42], [2.38, 4.51, 9.06], [6.81, 5.52, 4.39], [9.38, 10.73, 2.41], [5.37, 7.5, 1.41], [9.32, 2.31, 4.89], [10.0, 4.33, 8.2], [9.38, 1.17, 10.03], [7.18, 0.07, 7.24], [2.67, 9.3, 6.9], [1.9, 1.89, 7.01], [1.5, 3.34, 4.03], [0.54, 6.86, 6.17], [2.09, 8.32, 1.31], [4.83, 6.53, 6.88], [10.37, 6.71, 10.72], [10.28, 10.08, 6.01], [2.89, 6.44, 3.97]]}}, "density": {"method": "The volume that VASP's r²SCAN+rVV10 gave after the learned potential's quench.", "known_error": "It was 4% from the measured density (root mean square) in 45 oxide glasses and dense films.", "g_per_cm3": 5.17}, "thermal_conductivity": {"method": "Calculated by the harmonic theory of Allen and Feldman, in r²SCAN+rVV10 without spin, by our plane-wave PAW DFT code. That relaxed the cell's atoms again at its volume, to 0.003 eV/Å, and found its force constants by perturbation theory, at 500 eV and Γ. They were interpolated to 4×4×4 wavevectors, with the long-ranged forces of the Born charges. A mode's diffusivity sums its couplings to the others by the heat flux, and we gave that sum's delta function a Gaussian's standard deviation of 1.1 meV, which is four spacings of the lower half of the modes. The modes have Bose–Einstein statistics, and the structure is frozen at every temperature. Anharmonicity, the long free paths of sound waves, any electrons' heat and a film's interfaces are left out.", "known_error": "It usually reads low, and it failed its check on films. For about 55 bulk oxide glasses at room temperature, it gave a median 0.8 of the measured value, and 0.65 to 1.1 for eight in ten. About a quarter of those were measured as diffusivities, which we multiplied by our own heat capacities. For 19 oxide and nitride films the median was 0.8 too, but that range was 0.5 to 1.6, and it predicted the changes between one laboratory's films no better than assuming none. In–Zn and In–Ga–Zn oxides read 0.45 to 0.75, and no oxide of Hf or Zr could be checked. Other temperatures are nearly unchecked, and the cold values can be much lower still, as Si₃N₄'s was at 100 K.", "at_300_k_w_per_m_k": 1.04, "along_x_y_and_z_at_300_k_w_per_m_k": [1.08, 0.966, 1.08], "by_temperature_w_per_m_k": {"100 K": 0.498, "150 K": 0.714, "200 K": 0.864, "250 K": 0.969, "300 K": 1.04, "400 K": 1.13, "500 K": 1.18, "600 K": 1.21}}, "dielectric_response": {"method": "Perturbation theory in r²SCAN+rVV10 by our DFT code, on a shifted 2×2×2 mesh, with the ions' part from the harmonic modes at Γ. One soft mode can dominate that part in a cell.", "known_error": "These weren't themselves checked against measurements. In 356 oxide cells both constants were a median 2% above those of a method in VASP, whose static constant erred by about 25% against measured oxides. That one was 1.6 to 1.8 times too high for five of nine films with much La or Zr, and only 0.4 to 0.6 of the four highest measured constants, those of Nb₂O₅, SrTa₂O₆, LaLuO₃ and a bismuth borate.", "electronic_dielectric_constant": 4.65, "static_dielectric_constant": 23.8, "mean_born_charges_e": {"O": -2.6, "Ti": 4.97, "Zr": 5.22}}, "run_times": ["r²SCAN+rVV10 relaxation, perturbation theory with a field and Allen–Feldman sums in our DFT code (99 atoms): 575 s on 16 vCPUs (AMD EPYC)."]}